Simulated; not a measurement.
{"formula": "Ba2TiS4", "space_group": "Pnma", "property": "orbital make-up of the electronic states", "method": {"name": "r²SCAN+rVV10, with Löwdin's projections of the states", "program": "our DFT code", "known_error": "In our tests on 61 crystals, our DFT code and VASP agreed within 0.05 eV on a centre and 1 point on a share nine times in ten, but another choice of orbitals often changes a share by 10 to 60% of itself, and typically moves a centre by 0.1 eV, or by 0.3 for an early metal's d and 0.7 for a metal's p."}, "notes": ["Our DFT code projects the states on free atoms' orbitals, made orthogonal by Löwdin's method, and our own script averages over energy, so counts and shares are approximate.", "A shell's centre is the mean energy of the middle 80% of its filled states, over all its element's atoms, and its marks are the means around their 10% and 90% points. Its count includes its share of the bonds, so a formally empty shell has one too.", "Energies are from the valence-band top, and states are counted down to −17 eV. A shell may have gaps between its marks, so its centre is a mean and needn't be a level. Weight in a distant band can pull a mark far out, and the centre too.", "The shares of the highest filled and the lowest empty state are means over any states that are degenerate with them. Those within 0.3 eV can differ, since a flatter band nearby can outweigh that state.", "The rest of the states lies in shells that aren't named, such as most elements' outer s, or in no orbital, as between the atoms. Most metals' empty p shells aren't projected on, so their neighbours' counts and shares take in part of that weight.", "The empty d shell of Ba is projected on for the shares, and not for the counts.", "The d shell of Ba is wide enough to take in part of the neighbours' states, so its weight in the filled states can be too high.", "These states are calculated without spin–orbit coupling, which would split Ba 5p.", "The remaining notes are on the crystal's structure and ground state.", "The gap in r²SCAN+rVV10 is typically 20 to 30% too narrow, by our tests."], "caution": "The crystal's structure or ground state is in some doubt; see the notes after the results.", "structure": {"cell": {"a": 9.083, "b": 6.815, "c": 12.329}, "sites": [["Ba", "4c", 0.0246, 0.25, 0.1734], ["Ba", "4c", 0.367, 0.25, 0.9168], ["Ti", "4c", 0.2721, 0.25, 0.5737], ["S", "4c", 0.0187, 0.25, 0.9067], ["S", "4c", 0.1927, 0.25, 0.4009], ["S", "8d", 0.1672, 0.5096, 0.6503]], "relaxed_in": "r²SCAN+rVV10", "starting_structure": "a measured one from the Crystallography Open Database"}, "values": {"filled_shells": {"Ba 5p": {"electrons_per_atom": 6.0, "centre_eV": -12.08, "lower_mark_eV": -12.8, "upper_mark_eV": -10.9}, "Ti 3d": {"electrons_per_atom": 2.7, "centre_eV": null, "lower_mark_eV": null, "upper_mark_eV": -1.1}, "S 3p": {"electrons_per_atom": 5.0, "centre_eV": -1.66, "lower_mark_eV": -2.8, "upper_mark_eV": -0.5}}, "shares_within_0.3_eV_of_the_valence_band_top_percent": {"S 3p": 91, "Ba 5d": 5, "Ti 3d": 2, "the rest": 2}, "shares_within_0.3_eV_of_the_conduction_band_bottom_percent": {"Ti 3d": 66, "Ba 5d": 15, "S 3p": 11, "the rest": 7}, "shares_of_the_highest_filled_state_percent": {"S 3p": 95, "Ba 5d": 3, "Ti 3d": 1, "the rest": 1}, "shares_of_the_lowest_empty_state_percent": {"Ti 3d": 48, "Ba 5d": 35, "S 3p": 9, "the rest": 8}}, "ground_state": {"method": "r²SCAN+rVV10", "program": "our DFT code", "energy_above_hull_meV_per_atom": 0, "magnetic_order": "none"}, "notes_on_the_results": {"notes": ["Part of Ti 3d lies far down, among the s bands, which pull its lower mark down to −6.2 eV, and can pull its centre too, which comes out at −1.94 eV, so neither is given as a value.", "The highest energy at which Ba 5p holds most of the states is −11.73 eV, with no empty range between that and the next filled states.", "The remaining notes are on the crystal's structure and ground state.", "Learned potentials relaxed some other structures of this formula and put them higher, and DFT didn't calculate them, so one may still be lower."]}, "run_times": {"this_property": ["Our DFT code, r²SCAN+rVV10 single point with density of states, 2 runs (28 atoms, 36 k-points, 240-point k-mesh for the density of states): 64 to 70 s each on 16 vCPUs (AMD EPYC).", "Of these, the runs added for the analysis of the shells (methods run: r²SCAN+rVV10) used 19 vCPU-minutes.", "Of these, the runs added for the analysis of the band edges (methods run: r²SCAN+rVV10) used 17 vCPU-minutes.", "A calculation may also rest on runs that weren't added for it."]}}